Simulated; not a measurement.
{"material": "amorphous SiO₂/largely crystalline HfO₂ with an oxide layer of 75% V and 25% Mg", "family": "dipole layers between amorphous silica and largely crystalline hafnia", "design": {"dopant": "Mg", "codopant": "V", "share": 75}, "added_cations_1e14_per_cm2": {"Mg": 1.81, "V": 5.44}, "method": "Learned potentials made this structure. NEP89 quenched the two films, and PET-MAD relaxed them, and then, with every mass set to 25 u, melted the middle of the stack at 5000 K, held it at 3200 K for 4.5 ps, cooled it to 1400 K in 9 ps and then to 100 K, and relaxed it. r²SCAN at 500 eV (PAW, Γ point, dipole correction) then relaxed it for up to 12 steps, towards 0.12 eV/Å. Atoms tagged 0 stayed where the potentials put them, and those tagged 2 moved as one body. The undoped stacks' and crystalline oxides' values were calculated beforehand in the DFT code, with the same PAW files. A threshold shift is the vacuum step of a blank, which is the same stack with a layer of HfO₂, less this stack's.", "check_against_measurements": "This method missed its check: for six elements, differences between mean shifts were 0.32 V off, where 0.25 was allowed and predicting no change gives 0.44. That supports a large change's direction, and not its size. The other quantities are unchecked. No measured shift was compared for V.", "limits": "There is no silicon channel, gate metal or fixed charge, and the layer was put at the interface by hand. The potentials have no explicit long-range electrostatics. PET-MAD's energies favour large dipoles more than r²SCAN's do, so it probably exaggerates differences between layers. The slab's free faces can set its gap. The melt's height is fixed by an assumed volume for each oxide, which the added thickness mostly repeats.", "note": "This is one small glass. Its step scatters from glass to glass by 0.6 to 1.2 V, depending on the layer, so only the mean of many is a prediction. A state's shares are as the DFT code divides it among the atoms, and another division would give other shares.", "zero_of_the_shifts": "The blank only adds HfO₂ to HfO₂, which should shift nothing, yet its vacuum step lies 0.26 ± 0.05 V from that of the stack with no layer, for an unknown cause. So the zero of these shifts is unsure by about that much, and those from the blank were mostly more negative than the measured ones. This layer's mean shift is negative from the blank and positive from the stack with no layer, so the calculation doesn't show which way it moves a threshold.", "threshold_shift_of_all_cells_V": {"mean": -0.154, "standard_error": 0.07, "cells": 122, "mean_from_the_stack_with_no_layer": 0.121}, "r2SCAN": {"vacuum_step_hafnia_less_silica_eV": -1.347, "slab_gap_eV": 2.154, "highest_filled_state_shares": {"Si": 0.05, "O": 0.93, "Hf": 0.01, "Mg": 0.01, "V": 0.0}, "lowest_empty_state_shares": {"Si": 0.01, "O": 0.24, "Hf": 0.02, "Mg": 0.0, "V": 0.74}, "threshold_shift_V": 0.495, "largest_force_left_eV_per_angstrom": 0.089, "dopants": {"Mg": {"effective_coordination_number": 4.2, "oxygen_bond_angstrom": 2.058, "share_of_its_oxygens_on_Si": 0.33, "share_of_its_oxygens_on_Hf": 0.44}, "V": {"effective_coordination_number": 3.94, "oxygen_bond_angstrom": 1.732, "share_of_its_oxygens_on_Si": 0.16, "share_of_its_oxygens_on_Hf": 0.64}}, "Si_O_Si_bridges": 44, "oxygens_on_one_Si": 8, "O_O_bonds": 0}, "structure_from_the_learned_potentials": {"cell_angstrom": [10.5, 10.5, 29.0], "elements": "Si O Si O O O O O O Si O O O O Si Si O Si O Si O O O O Si O Si Si O O Si O O Si Si Si O O O Si O Si O O O Si Si Si Si O O O O O O O O O O O Si Si O O Si O O Si O O O O O O O Hf Hf O O Hf O O O Hf O O Hf O Hf O O Hf O Hf O O Hf Hf O O Hf O O Hf O O O O Hf Hf Hf O O O O O Hf O Hf O O O O O O O O Hf Hf O O O Hf Hf Hf O O O O O O Hf Hf O O Mg O O O O O O Mg O V O O O O O O O V V V V O O V", "tags": "0001010000110101000111100111100111110110010100100001100100011101111000111121211111212121212121111122121121212222111221222221121112212212122212221111111111111111111111111", "positions_angstrom": [[9.522, 5.212, 6.231], [1.116, 10.161, 7.441], [8.882, 2.516, 6.224], [0.382, 0.295, 12.391], [2.77, 6.05, 5.398], [8.565, 2.0, 12.727], [8.828, 3.955, 5.447], [6.67, 3.954, 8.797], [2.35, 8.626, 5.516], [1.227, 9.735, 5.851], [7.128, 7.746, 19.456], [5.132, 3.541, 20.048], [7.623, 1.512, 5.957], [4.131, 8.361, 9.771], [9.323, 7.994, 6.17], [3.512, 4.393, 8.945], [2.025, 3.406, 5.136], [4.542, 7.228, 8.681], [2.175, 1.933, 7.186], [2.003, 0.545, 12.314], [6.832, 0.143, 12.326], [0.875, 1.866, 9.421], [2.174, 2.03, 11.652], [5.944, 7.46, 7.862], [6.15, 8.318, 6.482], [2.725, 0.41, 13.76], [5.582, 5.059, 14.167], [10.475, 7.856, 9.227], [2.854, 0.142, 9.141], [8.635, 5.38, 7.598], [1.447, 2.0, 5.729], [6.942, 9.22, 10.169], [8.531, 0.819, 10.39], [6.551, 9.12, 11.78], [9.834, 5.182, 10.937], [1.382, 2.964, 10.568], [1.71, 0.561, 5.008], [4.353, 3.069, 9.321], [8.614, 6.976, 14.576], [3.375, 7.465, 5.966], [9.518, 6.581, 5.388], [7.572, 1.372, 11.579], [7.717, 8.217, 6.063], [4.372, 5.737, 9.287], [3.365, 7.484, 7.592], [2.111, 4.739, 6.112], [8.002, 6.651, 13.067], [8.258, 4.146, 8.573], [6.875, 0.624, 7.123], [3.033, 4.495, 7.407], [9.944, 7.774, 7.676], [6.439, 2.251, 10.783], [0.294, 3.916, 11.329], [5.924, 9.937, 6.575], [8.842, 2.826, 7.822], [9.501, 8.994, 9.822], [4.935, 7.755, 5.511], [0.576, 4.932, 6.61], [10.242, 9.147, 5.482], [1.492, 8.347, 9.517], [8.254, 9.97, 9.539], [5.892, 2.639, 9.294], [5.98, 1.523, 8.115], [10.374, 6.425, 10.026], [2.779, 9.237, 9.967], [8.741, 4.4, 10.061], [7.704, 8.133, 12.489], [1.67, 0.915, 8.339], [10.326, 1.927, 5.852], [8.086, 10.448, 7.968], [2.225, 4.167, 9.88], [2.61, 9.766, 11.504], [1.108, 9.903, 16.821], [8.393, 4.847, 20.268], [1.32, 4.684, 23.987], [6.032, 2.449, 16.172], [8.325, 6.129, 22.457], [2.691, 2.51, 19.258], [5.852, 9.252, 15.07], [8.051, 0.981, 18.04], [4.454, 1.406, 15.724], [2.692, 5.213, 15.787], [6.568, 2.293, 21.981], [10.053, 5.659, 19.49], [1.314, 2.24, 23.924], [3.216, 5.424, 18.439], [3.069, 3.536, 23.563], [4.564, 8.8, 19.632], [6.57, 3.543, 23.568], [4.133, 4.812, 13.407], [4.823, 9.935, 23.984], [3.336, 4.173, 20.076], [10.067, 7.536, 21.966], [0.077, 9.54, 18.707], [7.809, 1.391, 20.139], [1.298, 0.035, 19.992], [2.587, 0.79, 15.804], [3.171, 0.663, 19.502], [6.573, 10.263, 22.17], [8.326, 9.941, 23.982], [7.046, 3.285, 20.1], [3.073, 5.007, 22.172], [5.196, 5.993, 15.494], [6.376, 9.622, 20.012], [10.07, 10.262, 22.16], [10.072, 4.022, 15.964], [3.068, 2.286, 21.976], [8.976, 10.051, 14.233], [4.823, 0.878, 22.462], [10.073, 8.79, 23.55], [1.321, 0.874, 22.449], [10.062, 2.29, 21.97], [7.432, 1.048, 16.116], [8.702, 6.113, 17.833], [3.507, 0.054, 17.676], [8.321, 2.248, 23.933], [4.823, 6.126, 22.46], [4.745, 3.957, 17.025], [3.075, 8.788, 23.554], [6.583, 7.541, 21.975], [3.077, 7.534, 21.971], [3.075, 10.259, 22.163], [4.817, 4.687, 23.992], [7.034, 2.783, 18.078], [4.961, 0.687, 20.42], [1.323, 7.493, 23.919], [4.558, 6.013, 20.429], [7.83, 8.81, 15.305], [5.041, 9.159, 16.898], [8.333, 7.497, 23.932], [6.572, 5.014, 22.178], [0.374, 4.178, 18.447], [8.321, 0.882, 22.455], [1.322, 6.121, 22.453], [3.302, 7.262, 19.601], [4.816, 2.244, 23.937], [9.929, 7.672, 19.176], [4.828, 7.494, 23.93], [8.322, 4.691, 23.988], [10.072, 5.008, 22.168], [9.06, 8.944, 16.927], [6.578, 8.791, 23.56], [10.069, 3.537, 23.559], [1.324, 9.935, 23.974], [1.503, 5.927, 20.328], [10.282, 5.867, 15.152], [6.253, 10.312, 18.142], [8.62, 9.814, 19.224], [9.952, 1.595, 17.736], [3.245, 9.196, 15.623], [9.117, 5.805, 12.26], [5.144, 8.647, 12.23], [4.082, 9.082, 13.717], [1.816, 2.497, 16.6], [0.283, 3.058, 17.119], [6.803, 7.933, 16.949], [1.037, 7.283, 16.051], [3.859, 7.497, 17.36], [1.756, 8.227, 18.53], [0.243, 1.508, 14.724], [6.256, 3.687, 14.672], [1.147, 5.46, 13.666], [9.754, 0.907, 13.582], [4.035, 5.433, 16.806], [2.04, 8.38, 16.75], [2.73, 5.756, 14.029], [3.029, 7.334, 13.774], [6.624, 5.822, 13.198], [8.193, 7.704, 18.143]]}, "structure_after_r2SCAN": {"cell_angstrom": [10.5, 10.5, 29.0], "elements": "Si O Si O O O O O O Si O O O O Si Si O Si O Si O O O O Si O Si Si O O Si O O Si Si Si O O O Si O Si O O O Si Si Si Si O O O O O O O O O O O Si Si O O Si O O Si O O O O O O O Hf Hf O O Hf O O O Hf O O Hf O Hf O O Hf O Hf O O Hf Hf O O Hf O O Hf O O O O Hf Hf Hf O O O O O Hf O Hf O O O O O O O O Hf Hf O O O Hf Hf Hf O O O O O O Hf Hf O O Mg O O O O O O Mg O V O O O O O O O V V V V O O V", "tags": "0001010000110101000111100111100111110110010100100001100100011101111000111121211111212121212121111122121121212222111221222221121112212212122212221111111111111111111111111", "positions_angstrom": [[9.522, 5.212, 6.231], [1.116, 10.161, 7.441], [8.882, 2.516, 6.224], [0.362, 0.33, 12.278], [2.77, 6.05, 5.398], [8.597, 2.111, 12.665], [8.828, 3.955, 5.447], [6.67, 3.954, 8.797], [2.35, 8.626, 5.516], [1.227, 9.735, 5.851], [6.985, 7.686, 19.156], [5.026, 3.648, 19.865], [7.623, 1.512, 5.957], [4.139, 8.371, 9.755], [9.323, 7.994, 6.17], [3.506, 4.403, 8.939], [2.025, 3.406, 5.136], [4.542, 7.228, 8.681], [2.175, 1.933, 7.186], [1.992, 0.572, 12.226], [6.857, 0.232, 12.332], [0.861, 1.875, 9.404], [2.177, 2.064, 11.598], [5.944, 7.46, 7.862], [6.15, 8.318, 6.482], [2.72, 0.416, 13.656], [5.464, 5.207, 13.986], [10.476, 7.874, 9.22], [2.872, 0.152, 9.118], [8.635, 5.38, 7.598], [1.447, 2.0, 5.729], [6.968, 9.275, 10.182], [8.539, 0.872, 10.37], [6.54, 9.223, 11.776], [9.813, 5.22, 10.931], [1.357, 2.998, 10.533], [1.71, 0.561, 5.008], [4.336, 3.073, 9.305], [8.586, 7.072, 14.543], [3.375, 7.465, 5.966], [9.518, 6.581, 5.388], [7.585, 1.448, 11.552], [7.717, 8.217, 6.063], [4.367, 5.742, 9.292], [3.365, 7.484, 7.592], [2.111, 4.739, 6.112], [7.974, 6.756, 13.052], [8.258, 4.146, 8.573], [6.875, 0.624, 7.123], [3.033, 4.495, 7.407], [9.944, 7.774, 7.676], [6.423, 2.281, 10.77], [0.274, 3.946, 11.308], [5.924, 9.937, 6.575], [8.842, 2.826, 7.822], [9.529, 9.037, 9.816], [4.935, 7.755, 5.511], [0.576, 4.932, 6.61], [10.242, 9.147, 5.482], [1.502, 8.344, 9.484], [8.278, 10.009, 9.537], [5.876, 2.65, 9.278], [5.98, 1.523, 8.115], [10.37, 6.449, 10.016], [2.784, 9.237, 9.925], [8.73, 4.423, 10.06], [7.687, 8.297, 12.582], [1.67, 0.915, 8.339], [10.326, 1.927, 5.852], [8.086, 10.448, 7.968], [2.202, 4.196, 9.852], [2.59, 9.772, 11.452], [0.884, 10.026, 16.566], [8.25, 5.114, 20.075], [1.2, 4.907, 23.74], [5.93, 2.614, 16.007], [8.205, 6.352, 22.21], [2.751, 2.376, 19.067], [5.725, 9.392, 14.936], [7.808, 1.024, 17.979], [4.255, 1.727, 15.585], [2.57, 5.196, 15.631], [6.448, 2.517, 21.734], [9.944, 5.769, 19.28], [1.193, 2.464, 23.678], [2.967, 5.37, 18.268], [2.949, 3.76, 23.317], [4.303, 8.904, 19.494], [6.45, 3.766, 23.321], [4.052, 4.897, 13.173], [4.703, 10.158, 23.737], [3.217, 4.075, 19.876], [9.947, 7.759, 21.719], [-0.18, 9.718, 18.583], [7.882, 1.758, 19.971], [1.15, 0.135, 19.803], [2.5, 0.91, 15.655], [3.116, 0.478, 19.32], [6.453, 10.486, 21.924], [8.206, 10.164, 23.735], [6.962, 3.51, 19.87], [2.953, 5.23, 21.925], [4.944, 6.157, 15.234], [6.189, 9.491, 19.923], [9.95, 10.486, 21.913], [9.945, 3.984, 15.94], [2.948, 2.509, 21.729], [9.073, 10.232, 14.236], [4.703, 1.101, 22.215], [9.953, 9.013, 23.303], [1.201, 1.098, 22.202], [9.942, 2.513, 21.723], [7.224, 1.089, 16.002], [8.685, 6.11, 17.531], [3.439, 0.047, 17.425], [8.201, 2.471, 23.686], [4.703, 6.349, 22.213], [4.798, 4.202, 16.906], [2.954, 9.012, 23.307], [6.463, 7.765, 21.728], [2.956, 7.758, 21.724], [2.955, 10.482, 21.916], [4.697, 4.91, 23.745], [6.885, 2.877, 17.902], [4.916, 0.747, 20.19], [1.202, 7.716, 23.672], [4.457, 6.152, 20.191], [7.719, 9.019, 15.128], [4.933, 9.11, 16.739], [8.213, 7.721, 23.685], [6.452, 5.237, 21.931], [0.196, 4.092, 18.472], [8.201, 1.105, 22.208], [1.202, 6.344, 22.206], [3.097, 7.238, 19.362], [4.696, 2.467, 23.69], [9.736, 7.784, 18.912], [4.708, 7.717, 23.683], [8.202, 4.915, 23.742], [9.952, 5.231, 21.921], [8.82, 9.154, 16.875], [6.458, 9.014, 23.313], [9.948, 3.761, 23.313], [1.204, 10.158, 23.728], [1.327, 6.182, 20.096], [10.196, 5.855, 15.105], [6.147, 10.185, 18.029], [8.424, 9.98, 19.31], [9.77, 1.48, 17.633], [3.112, 9.172, 15.482], [9.066, 5.899, 12.214], [5.122, 8.742, 12.164], [3.935, 9.1, 13.575], [1.648, 2.49, 16.634], [0.11, 3.002, 17.11], [6.742, 7.9, 16.635], [0.854, 7.361, 15.916], [3.839, 7.426, 17.284], [1.632, 8.422, 18.318], [0.424, 1.659, 14.529], [6.178, 3.86, 14.514], [1.053, 5.435, 13.58], [9.821, 1.037, 13.488], [3.885, 5.551, 16.67], [1.794, 8.555, 16.559], [2.642, 5.784, 13.881], [2.846, 7.378, 13.591], [6.559, 5.984, 13.074], [8.063, 7.666, 17.858]]}, "run_times": ["melt and quench of 2 cells with the learned potential PET-MAD, 64 runs (169 atoms): 4,422 to 5,879 s each on 4 vCPUs (AMD EPYC).", "r²SCAN relaxation, 128 runs (169 atoms): 109 to 1,428 s each on 16 vCPUs (AMD EPYC, Intel Xeon).", "HSE06 single point, 4 runs (169 atoms): 686 to 1,022 s each on 16 vCPUs (AMD EPYC)."]}